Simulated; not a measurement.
{"formula": "Ba5Si8O21", "space_group": "C2/c", "property": "orbital make-up of the electronic states", "method": {"name": "r²SCAN, with Löwdin's projections of the states", "program": "our DFT code", "known_error": "In our tests on 61 crystals, our DFT code and VASP agreed within 0.05 eV on a centre and 1 point on a share nine times in ten, but another choice of orbitals often changes a share by 10 to 60% of itself, and typically moves a centre by 0.1 eV, or by 0.3 for an early metal's d and 0.7 for a metal's p."}, "notes": ["Our DFT code projects the states on free atoms' orbitals, made orthogonal by Löwdin's method, and our own script averages over energy, so counts and shares are approximate.", "A shell's centre is the mean energy of the middle 80% of its filled states, over all its element's atoms, and its marks are the means around their 10% and 90% points. Its count includes its share of the bonds, so a formally empty shell has one too.", "What a shell has below the lowest energy that is counted, as in the 2s bands of N, O and F, is left out, so its count can be short.", "Energies are from the valence-band top, and states are counted down to −12 eV, or −17 for Ba 5p. A shell may have gaps between its marks, so its centre is a mean and needn't be a level. Weight in a distant band can pull a mark far out, and the centre too.", "The shares of the highest filled and the lowest empty state are means over any states that are degenerate with them. Those within 0.3 eV can differ, since a flatter band nearby can outweigh that state.", "The empty d shell of Ba is projected on for the shares, and not for the counts.", "The d shell of Ba is wide enough to take in part of the neighbours' states, so its weight in the filled states can be too high.", "These states are calculated without spin–orbit coupling, which would split Ba 5p.", "The remaining notes are on the crystal's structure and ground state.", "The gap in r²SCAN is typically 20 to 30% too narrow, by our tests."], "caution": "Some of these results are doubtful; see the notes after them.", "structure": {"cell": {"a": 32.907, "b": 4.705, "c": 13.919, "beta": 98.02}, "sites": [["Ba", "4a", 0, 0, 0], ["Ba", "8f", 0.1119, 0.4835, 0.4444], ["Ba", "8f", 0.2181, 0.0201, 0.8836], ["Si", "8f", 0.0494, 0.0774, 0.777], ["Si", "8f", 0.0714, 0.4271, 0.1608], ["Si", "8f", 0.1651, 0.4392, 0.209], ["Si", "8f", 0.193, 0.0592, 0.6012], ["O", "4e", 0, 0.9454, 0.25], ["O", "8f", 0.0434, 0.5034, 0.0624], ["O", "8f", 0.0626, 0.4084, 0.7598], ["O", "8f", 0.0649, 0.0086, 0.3859], ["O", "8f", 0.0676, 0.092, 0.1895], ["O", "8f", 0.1194, 0.4802, 0.1466], ["O", "8f", 0.1599, -0.0234, 0.0062], ["O", "8f", 0.1677, 0.5137, 0.3205], ["O", "8f", 0.18, 0.1107, 0.1971], ["O", "8f", 0.1956, 0.3883, 0.6457], ["O", "8f", 0.2388, -0.0087, 0.5811]], "relaxed_in": "r²SCAN", "starting_structure": "a measured one from the Crystallography Open Database"}, "values": {"filled_shells": {"Ba 5p": {"electrons_per_atom": 5.9, "centre_eV": -10.09, "lower_mark_eV": -10.3, "upper_mark_eV": -9.2}, "Si 3p": {"electrons_per_atom": 0.9, "centre_eV": -4.47, "lower_mark_eV": -7.5, "upper_mark_eV": -1.4}, "O 2p": {"electrons_per_atom": 5.2, "centre_eV": -2.51, "lower_mark_eV": -6.5, "upper_mark_eV": -0.6}}, "shares_within_0.3_eV_of_the_valence_band_top_percent": {"O 2p": 93, "Ba 5d": 3, "Si 3p": 1, "the rest": 3}, "shares_within_0.3_eV_of_the_conduction_band_bottom_percent": {"Ba 5d": 4, "O 2p": 2, "Si 3p": 1, "the rest": 92}, "shares_of_the_highest_filled_state_percent": {"O 2p": 94, "Ba 5d": 2, "Si 3p": 1, "the rest": 3}, "shares_of_the_lowest_empty_state_percent": {"Ba 5d": 3, "O 2p": 1, "Si 3p": 1, "the rest": 95}}, "ground_state": {"method": "r²SCAN", "program": "our DFT code", "energy_above_hull_meV_per_atom": 4, "magnetic_order": "none"}, "notes_on_the_results": {"notes": ["The highest energy at which Ba 5p holds most of the states is −9.77 eV, and the next band begins 0.60 eV above that.", "The rest of the states lies in shells that aren't named, such as most elements' outer s, or in no orbital, as between the atoms. At the conduction-band bottom it is so large that the named shells are a poor description. Most metals' empty p shells aren't projected on, so their neighbours' counts and shares take in part of that weight."]}, "run_times": {"this_property": ["Our DFT code, r²SCAN single point with density of states, 2 runs (68 atoms, 108 k-points, 576-point k-mesh for the density of states): 7.8 min each on 16 vCPUs (AMD EPYC).", "Of these, the runs added for the analysis of the shells used 2.1 vCPU-hours.", "Of these, the runs added for the analysis of the band edges used 2.1 vCPU-hours."]}}